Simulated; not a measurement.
{"formula": "K6FeCl8", "space_group": "Immm", "property": "Bader charges", "method": {"name": "r²SCAN+U+rVV10 (U = 2.5 eV on Fe), with Bader's analysis of the density", "program": "our DFT code", "known_error": "In our tests on over 100 crystals, our DFT code's and VASP's mean charges of an element differed by 0.01 e in the median, and by about 0.3 e at most, in perchlorates, where our DFT code's match a calculation with all the electrons."}, "notes": ["A Bader charge is not an oxidation state: in a salt it's usually smaller, and in an alloy it also counts how the atoms share the space.", "Our own script averages the atoms' charges, and gives any maximum of the density on a bond between two like atoms of a non-metal or metalloid to those atoms.", "The remaining notes are on the crystal's structure and ground state.", "In our tests on five chlorides and bromides, the gap in r²SCAN with a U was up to 1.5 eV too narrow.", "r²SCAN+U+rVV10 can choose the wrong magnetic order, or give one to a crystal that really has none.", "With a U, an order of the d orbitals can distort a crystal far more than it really does."], "caution": "The crystal's structure or ground state is in some doubt; see the notes after the results.", "structure": {"cell": {"a": 8.656, "b": 8.694, "c": 12.279}, "sites": [["K", "2a", 0, 0, 0], ["K", "2c", 0.5, 0.5, 0], ["K", "8k", 0.25, 0.25, 0.25], ["Fe", "2b", 0, 0.5, 0.5], ["Cl", "4i", 0, 0, 0.25], ["Cl", "4j", 0.5, 0, 0.2093], ["Cl", "8n", 0.2942, 0.2068, 0]], "relaxed_in": "r²SCAN+U+rVV10 (U = 2.5 eV on Fe)", "starting_structure": "a calculated one, made by putting other elements into a structure from the Materials Project or the Crystallography Open Database and relaxing it with the learned potential PET-OMat"}, "values": {"mean_charges_e": {"K": 0.85, "Fe": 1.38, "Cl": -0.81}, "mean_basin_volumes_Å3": {"K": 21.1, "Fe": 11.5, "Cl": 34.9}}, "ground_state": {"method": "r²SCAN+U+rVV10", "program": "our DFT code", "energy_above_hull_meV_per_atom": 27, "magnetic_order": "ferromagnetic", "kind_of_order_is_decided_in_this_method": false}, "notes_on_the_results": {"notes": ["The basins leave out 10% of the cell, where the density is under 0.001 electrons per bohr³.", "The remaining notes are on the crystal's structure and ground state.", "The crystal's structure is within 0.1 Å of space group Fm-3m.", "The crystal's relaxation began in space group Fm-3m with 15 atoms in the primitive cell, and didn't keep that symmetry.", "The magnetic order is undecided, since the lowest states are too close to rank with confidence. The spins lie 8.7 Å or more apart and hardly couple, so they would be paramagnetic at all but the lowest temperatures."]}, "run_times": {"this_property": ["Our DFT code, r²SCAN+U+rVV10 single point with Bader charges (15 atoms, 108 k-points, spin-polarised): 42 s on 16 vCPUs (Intel Xeon)."]}}